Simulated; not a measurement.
{"formula": "CeSiO4", "space_group": "I4_1/amd", "property": "orbital make-up of the electronic states", "method": {"name": "r²SCAN, with Löwdin's projections of the states", "program": "our DFT code", "known_error": "In our tests on 61 crystals, our DFT code and VASP agreed within 0.05 eV on a centre and 1 point on a share nine times in ten, but another choice of orbitals often changes a share by 10 to 60% of itself, and typically moves a centre by 0.1 eV, or by 0.3 for an early metal's d and 0.7 for a metal's p."}, "notes": ["Our DFT code projects the states on free atoms' orbitals, made orthogonal by Löwdin's method, and our own script averages over energy, so counts and shares are approximate.", "A shell's centre is the mean energy of the middle 80% of its filled states, over all its element's atoms, and its marks are the means around their 10% and 90% points. Its count includes its share of the bonds, so a formally empty shell has one too.", "What a shell has below the lowest energy that is counted, as in the 2s bands of N, O and F, is left out, so its count can be short.", "Energies are from the valence-band top, and states are counted down to −12 eV. A shell may have gaps between its marks, so its centre is a mean and needn't be a level. Weight in a distant band can pull a mark far out, and the centre too.", "The shares of the highest filled and the lowest empty state are means over any states that are degenerate with them. Those within 0.3 eV can differ, since a flatter band nearby can outweigh that state.", "The rest of the states lies in shells that aren't named, such as most elements' outer s, or in no orbital, as between the atoms. Most metals' empty p shells aren't projected on, so their neighbours' counts and shares take in part of that weight.", "The d shell of Ce is wide enough to take in part of the neighbours' states, so its weight in the filled states can be too high.", "These states are calculated without spin–orbit coupling, which would split Ce 4f.", "The remaining notes are on the crystal's structure and ground state.", "The gap in r²SCAN is typically 20 to 30% too narrow, by our tests."], "values": {"filled_shells": {"Ce 5d": {"electrons_per_atom": 1.3, "centre_eV": -2.99, "lower_mark_eV": -5.1, "upper_mark_eV": -1.3}, "Ce 4f": {"electrons_per_atom": 0.8, "centre_eV": -1.48, "lower_mark_eV": -3.6, "upper_mark_eV": -0.4}, "Si 3p": {"electrons_per_atom": 0.8, "centre_eV": -3.73, "lower_mark_eV": -4.4, "upper_mark_eV": -2.2}, "O 2p": {"electrons_per_atom": 4.9, "centre_eV": -2.13, "lower_mark_eV": -4.6, "upper_mark_eV": -0.6}}, "shares_within_0.3_eV_of_the_valence_band_top_percent": {"O 2p": 92, "Ce 4f": 5, "the rest": 2}, "shares_within_0.3_eV_of_the_conduction_band_bottom_percent": {"Ce 4f": 96, "O 2p": 3, "the rest": 1}, "shares_of_the_highest_filled_state_percent": {"O 2p": 99, "the rest": 1}, "shares_of_the_lowest_empty_state_percent": {"Ce 4f": 99, "Ce 5d": 1}}, "structure": {"origin_choice": 2, "cell": {"a": 6.996, "c": 6.234}, "sites": [["Ce", "4a", 0, 0.75, 0.125], ["Si", "4b", 0, 0.25, 0.375], ["O", "16h", 0, 0.0712, 0.2066]], "relaxed_in": "r²SCAN", "starting_structure": "a measured one from the Crystallography Open Database"}, "ground_state": {"method": "r²SCAN", "program": "our DFT code", "energy_above_hull_meV_per_atom": 22, "magnetic_order": "none"}, "run_times": {"this_property": ["Our DFT code, r²SCAN single point with density of states (12 atoms, 6×6×6 k-mesh, 12×12×12 k-mesh for the density of states): 12 s on 16 vCPUs (AMD EPYC)."]}}